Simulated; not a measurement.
{"formula": "Li2TcGaH6", "space_group": "Cm", "property": "Bader charges", "method": {"name": "r²SCAN, with Bader's analysis of the density", "program": "our DFT code", "known_error": "In our tests on over 100 crystals, our DFT code's and VASP's mean charges of an element differed by 0.01 e in the median, and by about 0.3 e at most, in perchlorates, where our DFT code's match a calculation with all the electrons."}, "notes": ["Sites are numbered by element in the order of the structure's list, and are given only where an element's atoms differ by 0.05 e or more.", "A Bader charge is not an oxidation state: in a salt it's usually smaller, and in an alloy it also counts how the atoms share the space.", "Our own script averages the atoms' charges, and gives any maximum of the density on a bond between two like atoms of a non-metal or metalloid to those atoms.", "The remaining notes are on the crystal's structure and ground state.", "The gap in r²SCAN is typically 20 to 30% too narrow, by our tests."], "structure": {"cell": {"a": 5.083, "b": 8.958, "c": 4.802, "beta": 102.43}, "sites": [["Li", "4b", 0, 0.1679, 0], ["Tc", "2a", 0.4717, 0, 0.9517], ["Ga", "2a", 0.4137, 0, 0.4367], ["H", "2a", 0.1408, 0, 0.8305], ["H", "2a", 0.7221, 0, 0.7624], ["H", "4b", 0.1839, 0.3793, 0.1787], ["H", "4b", 0.3787, 0.1651, 0.7865]], "relaxed_in": "r²SCAN", "starting_structure": "a calculated one from the Alexandria database"}, "values": {"mean_charges_e": {"Li": 0.89, "Tc": 0.3, "Ga": 0.49, "H": -0.43}, "charges_of_unlike_sites_e": {"H1": -0.39, "H2": -0.4, "H3": -0.47, "H4": -0.42}, "mean_basin_volumes_Å3": {"Li": 3.8, "Tc": 17.0, "Ga": 22.8, "H": 9.9}}, "ground_state": {"method": "r²SCAN", "program": "our DFT code", "energy_above_hull_meV_per_atom": 38, "magnetic_order": "none"}, "notes_on_the_results": {"notes": ["The remaining notes are on the crystal's structure and ground state.", "The crystal's relaxation began in space group P1 with 10 atoms in the primitive cell, and ended within 0.03 Å of the higher symmetry of space group Cm."]}, "run_times": {"this_property": ["Our DFT code, r²SCAN single point with Bader charges (10 atoms, 378 k-points): 6 s on 16 vCPUs (AMD EPYC)."]}}